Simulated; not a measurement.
{"formula": "BaCuAl", "space_group": "P4/nmm", "property": "Bader charges", "method": {"name": "r²SCAN+rVV10, with Bader's analysis of the density", "program": "our DFT code", "known_error": "In our tests on over 100 crystals, our DFT code's and VASP's mean charges of an element differed by 0.01 e in the median, and by about 0.3 e at most, in perchlorates, where our DFT code's match a calculation with all the electrons."}, "notes": ["A Bader charge is not an oxidation state: in a salt it's usually smaller, and in an alloy it also counts how the atoms share the space.", "Our own script averages the atoms' charges, and gives any maximum of the density on a bond between two like atoms of a non-metal or metalloid to those atoms.", "Electrons between the atoms, as in an electride, count as an atom's unless the density has a maximum there."], "caution": "The crystal's structure or ground state is in some doubt; see the notes after the results.", "structure": {"origin_choice": 2, "cell": {"a": 4.201, "c": 9.759}, "sites": [["Ba", "2c", 0.25, 0.25, 0.2987], ["Cu", "2c", 0.25, 0.25, 0.8671], ["Al", "2a", 0.75, 0.25, 0]], "relaxed_in": "r²SCAN+rVV10", "starting_structure": "a calculated one from the Alexandria database"}, "values": {"mean_charges_e": {"Ba": 0.94, "Cu": -2.09, "Al": 1.15}, "mean_basin_volumes_Å3": {"Ba": 40.4, "Cu": 33.6, "Al": 12.1}}, "ground_state": {"method": "r²SCAN+rVV10", "program": "our DFT code", "energy_above_hull_meV_per_atom": 56, "magnetic_order": "ferromagnetic", "kind_of_order_is_decided_in_this_method": false}, "notes_on_the_results": {"notes": ["The remaining notes are on the crystal's structure and ground state.", "The magnetic order is undecided, since no order with opposed spins was tried. DFT often gives a metal weak moments that the real one lacks, so this one's may not be real."]}, "run_times": {"this_property": ["Our DFT code, r²SCAN+rVV10 single point with Bader charges (6 atoms, 576 k-points, spin-polarised): 65 s on 4 vCPUs (AMD EPYC)."]}}